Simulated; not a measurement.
{"film": "amorphous InGaZnO₄ of low density (5.53 g/cm³)", "defect": "an oxygen vacancy", "method": "Plane-wave PAW DFT in VASP 6.6.1, with the potentials In_d, Ga_d_GW, Zn, O and H, at 450 eV, in a periodic amorphous cell of about 72 metal atoms, made self-consistent at the one k-point (¼, ¼, ¼). Each run begins with a rough one in PBEsol, which in a charged cell gives a BRMIX warning, as it starts from neutral atoms. Every run is a single point at a structure that r²SCAN relaxed in our DFT code, in a cell that a learned potential had quenched. A defect's structure is a minimum from a search about one site. It needn't be the lowest there, nor its charge the stable one. The cell has one defect for about 100 O, and a uniform background cancels any charge. Its O are matched to the perfect film's by the least movement, which also names any vacant site, and a distance from the defect is from the nearest of that site and its H. r²SCAN and LAK are meta-GGAs, and HSE06 is a screened hybrid. A quadrupole coupling, as NMR sees it, is C_Q = eQV_zz/h, where V_zz is the largest principal value in size of the electric field gradient at the nucleus, with the atoms at rest and no spin. η is that tensor's asymmetry, from 0 to 1, and near 1 the sign of C_Q means little. Q is 2.85783 for ²H, −25.58 for ¹⁷O, 772 for ¹¹⁵In, 107 for ⁷¹Ga and 122 for ⁶⁷Zn, in mb (Pyykkö, Mol. Phys. 116, 1328, 2018), the last good to 8%. The cores are frozen, so their polarisation is left out. The atoms described are any H, any hydroxyl's O, the nearest metal to any H on metal and, where electrons are trapped, the nearby metal or pair of metals whose spheres gain most s electrons in r²SCAN. Beside an H, those must also match the metals that hold the electrons in our DFT code. If that leaves no O or no metal, the most changed one is added, which is that within 4 Å whose 1s level the defect moves most, up or down. In, Ga and Zn count as bonded to O within 2.65, 2.35 and 2.5 Å, and to H within 2.45, 2.2 and 2.25, and H to O within 1.3.", "film's_making": "The film is modelled by 8 cubic, periodic and stoichiometric cells of 168 atoms, with no surface and no hydrogen of their own. A learned potential cooled each from a melt, at 10 K/ps from 1,900 to 700 K, in a swollen box that it then released, which left it less dense, with wider voids. r²SCAN relaxed the cells to zero pressure, though a cube keeps a shear stress of about 1 GPa, and aged them: it put a vacancy (neutral, and +2) or a proton at each O, or a hydride beside each metal atom, relaxed, undid that and relaxed again, and kept any form that was over 0.04 eV lower with no O–O or metal–metal bond. A wider search can still find lower ones. A sputtered or ALD film isn't made so, and its structure may differ.", "known_errors": "Against PySCF's r²SCAN with all electrons in 11 small molecules, the gradients at In, Ga and Zn were on average 10 to 12% too small with the usual potentials, and 2 to 4% with semicore ones, which free the next s and p shells. With either they were about 4% too small at O, and 3% too large at H. In four cells of amorphous InGaZnO₄, semicore potentials raised In's by 10%, Ga's by 9% and Zn's by 4%. No value here is corrected for that. In five defects' cells with the usual potentials, a cutoff of 600 eV or four k-points moved an element's in r²SCAN by under 1% on average. No larger cell was tried, and no second code has repeated a film.", "lab_check": "Against seven measured couplings of Zn, Ga and O in crystalline oxides and hydroxides, r²SCAN's median miss was 20%, which misses our bar of 15%, LAK's 20% and HSE06's 18%. r²SCAN's were 20 to 26% too small at three Ga, 43% at the one Zn, and up to 17% too large at three O. With semicore potentials, which we tried afterwards, its median miss was 18%. We found none at In or H, or in a film.", "series": "Quadrupole couplings: oxygen vacancies in amorphous InGaZnO₄ of low density (5.53 g/cm³)", "cell": {"name": "cell 6, site 156", "atoms_with_no_defect": "In24 Ga24 Zn24 O96", "side_Å": 13.27, "film's_density_g/cm³": 5.53}, "charge": "0", "metals_about_the_vacant_site_in_the_perfect_film": "In3Zn", "atoms_within_4_Å_of_the_defect_or_described_below,_by_their_numbers_in_this_cell,_xyz_in_Å": "the vacant site: 0.00 0.00 0.00; In 23: 0.83 1.02 -1.04; O 131: -1.21 1.51 -0.59; Zn 61: 1.14 -1.51 -0.74; In 22: -0.62 -1.70 1.70; O 133: -0.59 -2.49 -0.26; O 101: 1.61 1.97 0.79; In 5: -2.54 1.05 0.86; In 19: 0.46 1.51 2.45; O 94: 1.53 -2.27 1.14; O 107: -2.50 -0.88 1.52; O 117: 0.27 -0.43 3.05; O 142: -1.46 2.38 2.08; O 113: 3.05 1.01 -1.61; Zn 58: -1.59 2.32 -2.23; O 85: 0.36 2.31 -2.80; Ga 47: -2.05 -2.70 -1.35; Zn 56: 3.54 1.25 0.31; O 73: 1.86 -2.15 -2.47; O 162: -3.08 -1.31 -1.97; O 95: -0.67 -0.94 -3.78", "about_this_form": ["In r²SCAN this form's highest filled level lies 0.3 to 0.7 eV under the conduction edge. "], "nuclei": [{"nucleus": "¹⁷O of atom 142", "is": "the most changed O within 4 Å", "neighbours_(and_how_many_O_each_metal_has)": "Ga at 1.84 Å (4 O), In at 2.10 Å (4 O), In at 2.14 Å (4 O)", "from_the_defect_Å": 3.48, "in_the_perfect_film": "Ga at 1.86 Å (4 O), In at 2.10 Å (4 O), In at 2.14 Å (5 O)", "moved_from_there_Å": 0.17, "in_the_perfect_film_in_r²SCAN": {"C_Q_MHz": 4.78, "η": 0.49}, "C_Q_MHz": {"r²SCAN": 5.65, "LAK": 5.32, "HSE06": 5.78}, "η": {"r²SCAN": 0.24, "LAK": 0.24, "HSE06": 0.24}}, {"nucleus": "¹¹⁵In of atom 23", "is": "a metal with a share of the trapped electrons", "neighbours": "O at 2.14, 2.21, 2.23 and 2.29 Å; nearest metal Zn at 2.57 Å", "from_the_defect_Å": 1.68, "in_the_perfect_film": "O at 2.15, 2.15, 2.15, 2.19, 2.22 and 2.45 Å; nearest metal Zn at 2.92 Å", "moved_from_there_Å": 0.73, "s_electrons_gained_in_r²SCAN": 0.16, "in_the_perfect_film_in_r²SCAN": {"C_Q_MHz": 214, "η": 0.45}, "C_Q_MHz": {"r²SCAN": -190, "LAK": -200, "HSE06": -210}, "η": {"r²SCAN": 0.81, "LAK": 0.77, "HSE06": 0.78}}, {"nucleus": "⁶⁷Zn of atom 61", "is": "a metal with a share of the trapped electrons", "neighbours": "O at 1.98, 2.05 and 2.07 Å; nearest metal In at 2.57 Å", "from_the_defect_Å": 2.03, "in_the_perfect_film": "O at 1.94, 1.98, 2.05 and 2.07 Å; nearest metal Zn at 2.83 Å", "moved_from_there_Å": 0.1, "s_electrons_gained_in_r²SCAN": 0.08, "in_the_perfect_film_in_r²SCAN": {"C_Q_MHz": -21.9, "η": 0.64}, "C_Q_MHz": {"r²SCAN": 16.3, "LAK": 17.1, "HSE06": 17.5}, "η": {"r²SCAN": 0.39, "LAK": 0.3, "HSE06": 0.27}}], "other_atoms_within_4_Å": {"columns": "the atom (and its neighbours), its distance from the defect in Å, C_Q in MHz in the perfect film in r²SCAN, the same here in r²SCAN, LAK and HSE06, and η here in r²SCAN", "rows": ["O 131 (In2Zn) 2.02 2.01 4.56 4.14 4.80 0.70", "In 22 (5 O, was 6 O) 2.49 206 220 216 233 0.68", "O 133 (InGaZn2) 2.57 -3.68 -3.00 -2.87 -3.18 0.72", "O 101 (In3Zn) 2.66 -2.94 -3.38 -3.17 -3.59 0.85", "In 5 (4 O, was 5 O) 2.88 -310 -219 -213 -231 0.98", "In 19 (4 O) 2.92 -127 175 174 187 0.15", "O 94 (InGaZn2) 2.97 -3.70 -3.33 -3.16 -3.52 0.33", "O 107 (In2Zn) 3.06 4.80 5.35 4.78 5.64 0.23", "O 117 (In2Zn) 3.09 5.38 5.78 5.24 6.03 0.40", "O 113 (In2Zn2) 3.59 1.47 2.28 2.02 2.46 0.61", "Zn 58 (4 O) 3.59 31.0 -20.3 -20.5 -21.3 0.96", "O 85 (In3Zn) 3.64 2.01 2.14 2.05 2.28 0.96", "Ga 47 (4 O) 3.65 -13.5 13.4 13.5 13.8 0.81", "Zn 56 (4 O) 3.76 -23.7 23.8 24.2 24.3 0.94", "O 73 (InGaZn2) 3.77 2.70 2.26 2.12 2.38 0.33", "O 162 (InGa2) 3.88 5.63 6.07 5.61 6.33 0.26", "O 95 (In2Ga) 3.95 4.91 4.98 4.50 5.29 0.18"]}, "run_times": ["r²SCAN ground state, with core levels and field gradients, in VASP, 2 runs (167 to 168 atoms): 636 to 847 s each on 16 vCPUs (AMD EPYC, Intel Xeon).", "LAK ground state, with core levels and field gradients, in VASP (167 atoms): 1,070 s on 16 vCPUs (AMD EPYC).", "HSE06 ground state, with core levels and field gradients, in VASP (167 atoms): 3,713 s on 16 vCPUs (AMD EPYC)."]}